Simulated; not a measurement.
{"formula": "BaSi7P10", "space_group": "P1", "property": "Seebeck coefficient against doping and temperature", "of": {"carriers": "holes"}, "method": {"name": "Boltzmann equation at a constant relaxation time, on HSE06's bands with spin–orbit coupling, as our own script fitted them to its levels and r²SCAN's", "program": "The DFT code and BoltzTraP2 26.3.1"}, "notes": ["BoltzTraP2 interpolated the bands from 401 k-points that symmetry leaves distinct, and misses further points near the edges by about 1 meV.", "Each mass is that of one parabolic band with as many holes and the same conductivity or Seebeck coefficient.", "The values without an axis are for grains of all orientations side by side. In so low a symmetry the axes are the conductivity's principal ones, which are found anew at each doping and temperature.", "While one sign of carrier conducts, the coefficient depends on how the relaxation time changes with energy, and not on its length. The second set of values has scattering in proportion to the density of states, which in doped crystals missed measurements by more, nearly always falling short, and sometimes had the wrong sign.", "The highest power factor is sought among the dopings of 10¹⁷ to 10²¹ per cm³ that give the coefficient the carriers' own sign, and leave the Fermi level within 0.5 eV of the gap.", "Doping only moves the Fermi level in the static crystal's bands, which is crude at 10²¹ per cm³. Phonon drag and polarons are left out, and whether the crystal can be so doped or so heated isn't calculated."], "caution": "Some of these results are doubtful; see the notes after them.", "structure": {"cell": {"a": 6.218, "b": 8.157, "c": 8.203, "alpha": 106.8, "beta": 98.75, "gamma": 105.32}, "sites": [["Ba", "1a", -0.002, 0.0011, 0.0004], ["Si", "1a", 0.0407, 0.825, 0.4482], ["Si", "1a", 0.2354, 0.586, 0.0878], ["Si", "1a", 0.4145, 0.2986, 0.7394], ["Si", "1a", 0.4861, 0.6427, 0.5236], ["Si", "1a", 0.5692, 0.0114, 0.3634], ["Si", "1a", 0.6651, 0.3833, 0.1722], ["Si", "1a", 0.9463, 0.4645, 0.6196], ["P", "1a", 0.1008, 0.3566, 0.8182], ["P", "1a", 0.2087, 0.7265, 0.6459], ["P", "1a", 0.2784, 0.092, 0.4575], ["P", "1a", 0.3527, 0.4327, 0.2535], ["P", "1a", 0.4493, 0.8453, 0.0837], ["P", "1a", 0.5436, 0.1678, 0.9136], ["P", "1a", 0.6659, 0.554, 0.7262], ["P", "1a", 0.7554, 0.9069, 0.5576], ["P", "1a", 0.8352, 0.255, 0.3486], ["P", "1a", 0.9178, 0.6393, 0.1659]], "relaxed_in": "r²SCAN", "starting_structure": "a calculated one from the Open Quantum Materials Database"}, "values": {"net_doping_per_cm3": [1e+18, 1e+19, 1e+20, 1e+21], "seebeck_coefficient_microvolt_per_K": {"300 K": [588, 391, 202, 47], "600 K": [666, 468, 272, 84], "900 K": [695, 504, 307, 111]}, "seebeck_coefficient_with_scattering_by_density_of_states_microvolt_per_K": {"300 K": [530, 332, 144, 16], "600 K": [614, 416, 221, 48], "900 K": [623, 463, 266, 80]}, "seebeck_coefficient_by_axis_microvolt_per_K": {"best conducting": {"300 K": [578, 381, 190, 31], "600 K": [648, 450, 253, 87], "900 K": [678, 486, 289, 120]}, "second": {"300 K": [602, 405, 220, 62], "600 K": [690, 491, 295, 77], "900 K": [716, 522, 323, 96]}, "third": {"300 K": [610, 412, 213, 63], "600 K": [679, 481, 284, 101], "900 K": [696, 522, 325, 134]}}, "conductivity_over_relaxation_time_1e18_per_ohm_m_s": {"300 K": [0.022, 0.22, 2.1, 15], "600 K": [0.017, 0.17, 1.6, 12], "900 K": [0.013, 0.13, 1.2, 9.3]}, "conductivity_over_relaxation_time_by_axis_1e18_per_ohm_m_s": {"best conducting": {"300 K": [0.041, 0.4, 3.8, 21], "600 K": [0.027, 0.27, 2.6, 16], "900 K": [0.019, 0.19, 1.8, 13]}, "second": {"300 K": [0.021, 0.21, 2.1, 19], "600 K": [0.019, 0.19, 1.8, 15], "900 K": [0.016, 0.15, 1.5, 12]}, "third": {"300 K": [0.0053, 0.053, 0.53, 3.7], "600 K": [0.0044, 0.044, 0.43, 3.3], "900 K": [0.0036, 0.036, 0.35, 2.8]}}, "undoped_seebeck_coefficient_microvolt_per_K": {"900 K": -590}, "undoped_seebeck_coefficient_with_scattering_by_density_of_states_microvolt_per_K": {"900 K": -749}, "undoped_seebeck_coefficient_by_axis_microvolt_per_K": {"best conducting": {"900 K": -567}, "second": {"900 K": -613}, "third": {"900 K": -609}}, "undoped_conductivity_over_relaxation_time_1e18_per_ohm_m_s": {"900 K": 0.0021}, "undoped_conductivity_over_relaxation_time_by_axis_1e18_per_ohm_m_s": {"best conducting": {"900 K": 0.003}, "second": {"900 K": 0.0018}, "third": {"900 K": 0.0016}}, "undoped_carriers_of_each_sign_per_cm3": {"900 K": 3e+16}, "fermi_level_below_the_valence_band_top_eV": {"300 K": [-0.12, -0.06, 0.01, 0.13], "600 K": [-0.29, -0.17, -0.05, 0.12], "900 K": [-0.49, -0.31, -0.13, 0.09]}, "conductivity_mass_in_electron_masses": {"300 K": [1.3, 1.3, 1.3, 1.9], "600 K": [1.7, 1.7, 1.7, 2.4], "900 K": [2.2, 2.3, 2.3, 3.0]}, "seebeck_mass_in_electron_masses": {"300 K": [2.1, 2.1, 2.1, 1.6], "600 K": [1.9, 1.9, 1.9, 1.5], "900 K": [1.7, 1.7, 1.7, 1.4]}, "highest_power_factor_over_relaxation_time_1e10_W_per_m_K2_s": {"300 K": 9.3, "600 K": 15, "900 K": 16}, "doping_at_that_power_factor_per_cm3": {"300 K": 2e+20, "600 K": 3e+20, "900 K": 4e+20}, "seebeck_coefficient_at_that_power_factor_microvolt_per_K": {"300 K": 154, "600 K": 182, "900 K": 192}, "gap_of_these_bands_eV": 1.38}, "ground_state": {"method": "r²SCAN", "program": "dft", "energy_above_hull_meV_per_atom": 0, "magnetic_order": "none"}, "notes_on_the_results": {"notes": ["The bands are r²SCAN's, corrected by a fit to HSE06's own levels at 47 k-points. Near the edges the fit misses a point that is left out of it by about 2 meV, on average.", "The bands have a gap of 1.38 eV, against a gap of 1.01 eV in r²SCAN with spin–orbit coupling.", "Within 0.3 eV of their top, the valence bands have maxima at the zone-boundary point k = (0.5, −0.5, 0.5) (one valley) and at the zone-boundary point k = (0.5, 0, 0) (one valley, with one spin, 0.06 eV lower). Here k is in the reciprocal axes of the conventional cell. Valleys with a barrier of under 15 meV between them count as one. Where the coupling parts the spins, a valley that is named for a point may lie beside it.", "At 900 K and light doping, the undoped crystal's own electrons and holes shrink the second set's values, which then hang on the gap.", "The undoped values hang on the gap, and the coefficient above all on the assumption that electrons and holes have the same relaxation time. At 900 K they hold only for a perfect crystal, since a real one's defects can outnumber so few carriers. At 300 and 600 K the gap is too wide for the sums to give them.", "The remaining notes are on the crystal's structure and ground state.", "At its size, the gap in r²SCAN is typically 20 to 40% too narrow, by our tests, and can be under half the real one."], "on_the_method": {"known_error": "In our only tests with gaps over 1 eV in r²SCAN, on three oxides and TiCoSb, whose gaps reach 2.2 eV, it fell short of all 14 measured coefficients, typically by a third."}}, "run_times": {"this_property": ["r²SCAN+SOC single point with band energies, 6 runs (18 atoms, 36 k-points): from 24 s (bands at 7 k-points) to 94 s (bands at 92 k-points) on 16 vCPUs (AMD EPYC), summing to 7.3 min.", "Gaussian-process model of a hybrid's correction to the bands, 3 runs: 3 to 4 s each on 4 vCPUs (AMD EPYC), summing to 11 s.", "HSE06+SOC single point with band energies, 2 runs (18 atoms, 12 k-points, light settings): 6.8 min (bands at 18 k-points) and 8.1 min (bands at 22 k-points) on 16 vCPUs (AMD EPYC).", "BoltzTraP2, band interpolation and Boltzmann transport (18 atoms, 20 bands, 401 irreducible k-points): 7 s on 4 vCPUs (AMD EPYC).", "BoltzTraP2, band interpolation and search for valleys (18 atoms, 20 bands, 401 irreducible k-points): 4 s on 4 vCPUs (AMD EPYC).", "Together these used 5.9 vCPU-hours."]}}